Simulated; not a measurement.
{"formula": "KAl3(SO4)2(OH)6", "space_group": "R-3m", "property": "orbital make-up of the electronic states", "method": {"name": "r²SCAN, with Löwdin's projections of the states", "program": "our DFT code", "known_error": "In our tests on 61 crystals, our DFT code and VASP agreed within 0.05 eV on a centre and 1 point on a share nine times in ten, but another choice of orbitals often changes a share by 10 to 60% of itself, and typically moves a centre by 0.1 eV, or by 0.3 for an early metal's d and 0.7 for a metal's p."}, "notes": ["Our DFT code projects the states on free atoms' orbitals, made orthogonal by Löwdin's method, and our own script averages over energy, so counts and shares are approximate.", "A shell's centre is the mean energy of the middle 80% of its filled states, over all its element's atoms, and its marks are the means around their 10% and 90% points. Its count includes its share of the bonds, so a formally empty shell has one too.", "What a shell has below the lowest energy that is counted, as in the 2s bands of N, O and F, is left out, so its count can be short.", "Energies are from the valence-band top, and states are counted down to −12 eV, or −17 for K 3p. A shell may have gaps between its marks, so its centre is a mean and needn't be a level. Weight in a distant band can pull a mark far out, and the centre too.", "The shares of the highest filled and the lowest empty state are means over any states that are degenerate with them. Those within 0.3 eV can differ, since a flatter band nearby can outweigh that state.", "The remaining notes are on the crystal's structure and ground state.", "The gap in r²SCAN is typically 20 to 30% too narrow, by our tests."], "caution": "Some of these results are doubtful; see the notes after them.", "values": {"filled_shells": {"K 3p": {"electrons_per_atom": 6.0, "centre_eV": -10.43, "lower_mark_eV": -10.5, "upper_mark_eV": -10.0}, "Al 3p": {"electrons_per_atom": 0.8, "centre_eV": -4.81, "lower_mark_eV": -8.3, "upper_mark_eV": -2.1}, "H 1s": {"electrons_per_atom": 0.3, "centre_eV": -5.67, "lower_mark_eV": -7.0, "upper_mark_eV": -3.8}, "S 3p": {"electrons_per_atom": 1.2, "centre_eV": -6.55, "lower_mark_eV": -7.5, "upper_mark_eV": -3.7}, "O 2p": {"electrons_per_atom": 5.0, "centre_eV": -3.04, "lower_mark_eV": -6.9, "upper_mark_eV": -0.6}}, "shares_within_0.3_eV_of_the_valence_band_top_percent": {"O 2p": 98, "the rest": 1}, "shares_within_0.3_eV_of_the_conduction_band_bottom_percent": {"H 1s": 19, "O 2p": 5, "Al 3p": 2, "S 3p": 1, "the rest": 73}, "shares_of_the_highest_filled_state_percent": {"O 2p": 99, "the rest": 1}, "shares_of_the_lowest_empty_state_percent": {"H 1s": 19, "O 2p": 3, "S 3p": 1, "the rest": 77}}, "structure": {"cell": {"a": 6.993, "c": 17.244}, "sites": [["K", "3a", 0, 0, 0], ["Al", "9d", 0.5, 0, 0.5], ["H", "18h", 0.1372, 0.8628, 0.5537], ["S", "6c", 0, 0, 0.3035], ["O", "6c", 0, 0, 0.388], ["O", "18h", 0.1153, 0.8847, 0.726], ["O", "18h", 0.1261, 0.8739, 0.1403]], "relaxed_in": "r²SCAN", "starting_structure": "a measured one from the Crystallography Open Database"}, "ground_state": {"method": "r²SCAN", "program": "our DFT code", "energy_above_hull_meV_per_atom": 0, "magnetic_order": "none"}, "notes_on_the_results": {"notes": ["The highest energy at which K 3p holds most of the states is −10.36 eV, and the next band begins 0.65 eV above that.", "The rest of the states lies in shells that aren't named, such as most elements' outer s, or in no orbital, as between the atoms. At the conduction-band bottom it is so large that the named shells are a poor description. Most metals' empty p shells aren't projected on, so their neighbours' counts and shares take in part of that weight."]}, "run_times": {"this_property": ["Our DFT code, r²SCAN single point with density of states (26 atoms, 5×5×5 k-mesh, 10×10×10 k-mesh for the density of states): 20 s on 16 vCPUs (AMD EPYC)."]}}